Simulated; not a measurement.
{"formula": "Zr6C5", "space_group": "C2/m", "property": "optical response and colour of a metal", "method": {"name": "r²SCAN", "program": "dft", "known_error": "In our tests on 21 metals, its reflectance near 633 nm missed the measured one by 4 percentage points in the median, but by 19 to 28 in copper, TiN and AuAl₂, and in an earlier test by 38 in VN."}, "notes": ["The spectrum is that of independent particles, without local fields or spin–orbit coupling. The free electrons' damping isn't calculated, but taken as 0.1 eV. The transitions between bands are smeared by 0.1 eV, and their lifetimes, which would smooth peaks and dips, are left out.", "A reflectance is a flat surface's at normal incidence, and the colour is that of its mirror reflection in daylight. They and ε are means over polarisations. The film is free-standing and has that mean ε, and the sunlight is AM1.5G. The sphere is far smaller than the wavelength, and a value for a range is a mean over photon energy.", "The lowest plasmon is taken as the first energy at which ε₁ rises through zero with an ε₂ under 2, or under 5 if that zero is sharp. The strongest peak of energy loss can lie far higher. Over 8 eV ε₁ often grazes zero, so the plasmon can be many eV wide, and another zero could have counted. Its energy hasn't been tested against measurement."], "structure": {"cell": {"a": 5.786, "b": 10.001, "c": 5.786, "beta": 109.57}, "sites": [["Zr", "4i", 0.2385, 0, 0.7621], ["Zr", "8j", 0.2404, 0.1742, 0.2459], ["C", "2a", 0, 0, 0], ["C", "4g", 0, 0.3314, 0], ["C", "4h", 0, 0.1667, 0.5]], "relaxed_in": "r²SCAN", "starting_structure": "a calculated one from the Alexandria database"}, "values": {"unscreened_plasma_energy_of_free_electrons_eV": 3.53, "least_unscreened_plasma_energy_over_polarisations_eV": 3.2, "polarisation_of_plasmon_and_onset": "in the direction in which the crystal conducts best", "lowest_plasmon_eV": 19.64, "interband_onset_eV": null, "reflectance_percent": {"450 nm": 44, "550 nm": 44, "633 nm": 43, "650 nm": 43}, "permittivity_at_633_nm": {"ε1": 7.7, "ε2": 15}, "interband_ε2": {"0.5 eV": 21, "0.75 eV": 22, "1 eV": 20, "1.25 eV": 14, "1.5 eV": 12, "2 eV": 15, "3 eV": 11, "5 eV": 9.5}, "colour_CIELAB": {"L*": 72, "a*": -1, "b*": 1, "C*": 1}, "sunlight_absorbed_by_an_opaque_piece_percent": 54, "daylight_through_a_10_nm_film_percent": 29, "width_of_hyperbolic_range_eV": 0.0, "absorption_of_a_small_sphere_in_water_um2_per_um3": {"400 to 700 nm": 14, "700 to 1350 nm": 7.1}, "mean_interband_ε2_from_800_to_2500_nm": 18}, "ground_state": {"method": "r²SCAN", "program": "dft", "energy_above_hull_meV_per_atom": 0, "magnetic_order": "none"}, "notes_on_the_results": {"notes": ["The free electrons' plasma energy is 3.53 eV (3.9 along b, 3.5 at 12° from a and 3.2 at 32° from c). The plasmon is given for light polarised in the direction in which the crystal conducts best. That polarisation's ε₁ first rises through zero at 0.92 eV, but with an ε₂ of 18 that is too damped to count as a plasmon. The lowest zero that is sharp, or has little loss, is the plasmon at 19.64 eV.", "Up to 8 eV, the mean ε₂ of the transitions between bands has a local peak of 15 at 2.2 eV. For light polarised in the direction in which the crystal conducts best, the ε₂ of the transitions between bands is already over 1 at 0.3 eV, the lowest energy that is looked at, so no onset is given. A clear window, in which it stays under 1 just above the plasmon, is looked for only where the plasmon lies under 5 eV.", "At 633 nm, depending on the polarisation, the reflectance runs from 41 to 45%, a contrast of 3 points by the unrounded values.", "The absorption of a small sphere of it in water has no strong, clear peak between 0.5 and 5 eV, but rises to 39 μm² per μm³ by 5 eV. The sphere's plasmon needs ε₁ near −3.5 and a small ε₂.", "From 0.68 eV to 1.28 eV, ε₁ is negative for one polarisation and positive for another, and that is the widest of several such stretches. But to count as hyperbolic it has to be larger in size than ε₂ in both, and no such range is 0.05 eV wide. Within that stretch it comes nearest at 0.80 eV, where ε is −3.1 + 19i along b and 4.3 + 26i nearly perpendicular to the ab plane."]}, "run_times": {"this_property": ["r²SCAN single point with independent-particle optics (11 atoms, 448 k-points, 79 empty bands): 5.2 min on 16 vCPUs (AMD EPYC)."]}}